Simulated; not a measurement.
{"formula": "CuPtO2", "space_group": "Pmna", "property": "lattice thermal conductivity", "of": {"temperature_K": 600}, "method": {"name": "the phonons' Boltzmann equation with three-phonon, four-phonon and isotope scattering but none by spins, and wave-like tunnelling between branches, on forces from r²SCAN", "program": "The DFT code, phono3py 4.13 and FourPhonon 1.3, with our own scripts for the force constants", "known_error": "In our test of r²SCAN near 300 K on 44 crystals that are bonded in three dimensions, it lay typically 13% above single crystals' measured values and 50% above polycrystals', and one in ten was off by a factor of 2. None of those was a metal or a magnet, or held hydrogen."}, "notes": ["The conductivity is a mean over directions, for the perfect lattice as it is at 0 K, whether or not that survives to this temperature.", "The force constants were fitted to the forces in 68 randomly displaced supercells, with Born charges found by perturbation theory with PBEsol+U, on the crystal as relaxed in that, with a U of 7 eV on Cu.", "The forces are those of the antiferromagnetic state that was calculated, at 0 K. Heat that the spins carry is left out, and so is their scattering of phonons. That scattering would lower the lattice's part, above all where the spins are disordered. In our test at 300 K, MnF₂, MnO and MnTe, and NiO and Fe₂O₃ with a U, came out at 0.7 to 1.4 times their measured conductivities, but Cr₂O₃ at 3.4 times.", "The strongest bonds set the cubic forces' share, which says little of a loosely held atom.", "The carriers' medians are weighted by the heat that each mode carries, and that of the free path needn't be the product of the other two. These medians follow whichever modes still carry the heat, so more scattering can raise them.", "Branches are counted from the lowest at each wavevector.", "The phonons' mesh has 1,287 wavevectors, and a listed mode's share of the heat is that of all its equivalent wavevectors together. The modes nearest Γ also stand for the longer waves that the mesh misses, so their shares, and those of the lowest frequencies, depend on the mesh. The four-phonon rates are sampled at random, so the lifetime and share of a mode that is scattered mostly that way can be far off.", "Tunnelling between branches is in the conductivity, and is left out of the shares of the heat and of the medians.", "The grains' walls are taken to scatter every phonon. The values by axis within one grain include tunnelling.", "The crystal is taken as perfectly ordered, and any mixing of its elements on one kind of site, as in a solid solution, would usually lower the conductivity, and greatly if their masses differ widely.", "The heat capacity and the diffusivity too are the vibrations' alone.", "Wavevectors q are in the reciprocal axes of the conventional cell.", "The values leave out spin–orbit coupling.", "The remaining notes are on the crystal's structure and ground state.", "With spin–orbit coupling a gap in r²SCAN is usually too narrow, so it needn't be nearer the real one than the gap without.", "r²SCAN can choose the wrong magnetic order, or give one to a crystal that really has none."], "caution": "The crystal's structure or ground state is in some doubt; see the notes after the results.", "structure": {"cell": {"a": 5.236, "b": 4.231, "c": 4.254}, "sites": [["Cu", "2a", 0, 0, 0], ["Pt", "2c", 0.5, 0.5, 0], ["O", "4g", 0.25, 0.2363, 0.25]], "relaxed_in": "r²SCAN", "starting_structure": "a calculated one from the Materials Project"}, "values": {"conductivity_W_per_m_K": 20, "conductivity_by_axis_W_per_m_K": {"a": 22, "b": 16, "c": 21}, "isotopically_pure_conductivity_W_per_m_K": 20, "conductivity_in_100_nm_grains_W_per_m_K": 11, "conductivity_by_axis_within_one_100_nm_grain_W_per_m_K": {"a": 12, "b": 8.5, "c": 12}, "frequency_below_which_heat_is_carried_in_100_nm_grains_cm-1": {"50%": 81, "90%": 190}, "percent_of_heat_by_the_lowest_three_branches_in_100_nm_grains": 66, "lattice_thermal_diffusivity_mm2_per_s": 6.1, "isochoric_heat_capacity_MJ_per_m3_K": 3.27, "heat_carriers": {"median_free_path_nm": 78, "median_speed_km_per_s": 2.5, "median_lifetime_ps": 29, "percent_of_heat_capacity_that_carries_half_the_heat": 1.5}, "frequency_below_which_heat_is_carried_cm-1": {"50%": 59, "90%": 150}, "percent_of_heat_by_frequency_cm-1": {"0 to 20": 8, "20 to 40": 19, "40 to 60": 24, "60 to 80": 18, "80 to 100": 10, "100 to 120": 4, "120 to 140": 4, "140 to 160": 5, "160 to 180": 2, "180 to 200": 1, "over 200": 5}, "percent_of_heat_by_branch": {"1": 40, "2": 23, "3": 18, "4": 4, "5": 2, "6": 1, "7 to 24": 13}, "modes_that_carry_the_most_heat": [{"branch": 3, "at": "q = (0, 0, 1/11)", "equivalent_wavevectors": 2, "frequency_cm-1": 31, "speed_km_per_s": 4.3, "lifetime_ps": 160, "percent_of_heat": 2.0}, {"branch": 3, "at": "q = (0, 1/13, 0)", "equivalent_wavevectors": 2, "frequency_cm-1": 27, "speed_km_per_s": 4.4, "lifetime_ps": 180, "percent_of_heat": 1.9}, {"branch": 2, "at": "q = (1/9, 0, 0)", "equivalent_wavevectors": 2, "frequency_cm-1": 15, "speed_km_per_s": 2.2, "lifetime_ps": 560, "percent_of_heat": 1.8}, {"branch": 3, "at": "q = (1/9, 0, 0)", "equivalent_wavevectors": 2, "frequency_cm-1": 42, "speed_km_per_s": 5.9, "lifetime_ps": 77, "percent_of_heat": 1.8}, {"branch": 1, "at": "q = (0, 0, 1/11)", "equivalent_wavevectors": 2, "frequency_cm-1": 16, "speed_km_per_s": 2.2, "lifetime_ps": 490, "percent_of_heat": 1.7}, {"branch": 3, "at": "q = (1/9, 0, 1/11)", "equivalent_wavevectors": 4, "frequency_cm-1": 52, "speed_km_per_s": 5.3, "lifetime_ps": 52, "percent_of_heat": 1.7}, {"branch": 1, "at": "q = (1/9, 1/13, 1/11)", "equivalent_wavevectors": 8, "frequency_cm-1": 22, "speed_km_per_s": 2.0, "lifetime_ps": 200, "percent_of_heat": 1.6}, {"branch": 3, "at": "q = (1/9, 1/13, 1/11)", "equivalent_wavevectors": 8, "frequency_cm-1": 59, "speed_km_per_s": 5.0, "lifetime_ps": 33, "percent_of_heat": 1.6}], "heat_capacity_weighted_anharmonic_linewidth_percent_of_frequency": 1.5, "cubic_forces_at_classical_thermal_displacements_percent_of_harmonic": 21, "four_phonon_percent_of_heat_carrying_phonons_scattering": 21, "tunnelling_percent_of_conductivity": 1}, "ground_state": {"method": "r²SCAN", "program": "dft", "energy_above_hull_meV_per_atom": 0, "magnetic_order": "antiferromagnetic"}, "notes_on_the_results": {"notes": ["The conductivity would be 37% higher without four-phonon scattering, and unchanged in the relaxation-time approximation.", "Our own correction for the longest sound waves, which phono3py's mesh samples poorly, gives 10% of the conductivity.", "By the fitted force constants, the lowest optical mode at Γ is 91 cm⁻¹, with 68% of its kinetic energy on Cu and 32% on Pt; and the lowest mode of the waves that double the cell, at q = (1/2, 0, 0), is 57 cm⁻¹, with 64% of its kinetic energy on Pt, 20% on Cu and 17% on O. A mode can be low because its atoms are heavy, so these shares needn't show which atom is held most loosely.", "A separate calculation of its harmonic spectrum, by frozen waves, found no imaginary mode at its own wavevectors.", "The remaining notes are on the crystal's structure and ground state.", "Without a U, the gap in r²SCAN of a compound with moments on an open d shell can be several times too narrow."]}, "run_times": {"this_property": ["Drawing of randomly displaced supercells: 2 s on 4 vCPUs (AMD EPYC).", "r²SCAN single point, 72 runs (spin-polarised): from 16 s (48 atoms, 8 k-points) to 2.3 min (80 atoms, 3×3×3 k-mesh) on 16 vCPUs (AMD EPYC), summing to 42 min.", "PBEsol+U single point, 6 runs (16 atoms, spin-polarised): from 9 s (36 k-points, light settings) to 43 s (256 k-points) on 4 vCPUs (AMD EPYC), summing to 2.0 min.", "PBEsol+U search for the lowest filling of the orbitals, 2 runs (16 atoms, 18 k-points, spin-polarised, light settings): 7 to 12 s each on 4 vCPUs (AMD EPYC).", "PBEsol+U relaxation (16 atoms, 108 k-points, spin-polarised, 5 steps): 15 s on 16 vCPUs (AMD EPYC).", "PBEsol+U single point with band energies, 2 runs (16 atoms, 210 k-points, spin-polarised): 12 s (bands at 28 k-points) and 22 s (bands at 137 k-points) on 16 vCPUs (AMD EPYC).", "PBEsol+U DFPT permittivity and Born charges with their ground state (16 atoms, 210 k-points, further k-points of its own for the field's response, spin-polarised): 2.0 min on 16 vCPUs (AMD EPYC).", "phono3py and FourPhonon, phonon Boltzmann transport with three-phonon scattering and randomly sampled four-phonon processes, after a fit of force constants to given forces (8 atoms, 1,287 three-phonon q-points): 4.5 min on 16 vCPUs (AMD EPYC).", "Together these used 13 vCPU-hours."]}}